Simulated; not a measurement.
{"film": "NbSi2", "face": "NbSi₂(10-12)", "precursor": "NbBr5", "co_reactants": ["SiH2Cl2"], "about": "A calculated cycle of thermal atomic layer deposition (ALD), in growth on one face of the film itself, so it says nothing of nucleation on another material. Its values are calculated, and use a measurement only where they say so. The precursor and the process may never have been tried, and volatility wasn't calculated. * marks an adsorbed species, (g) a gas and (s) a solid. Formulas show which atoms are joined, and no multiple bonds.", "caveat": "In rev-vdW-DF2's tests of this slab with Cl, CO and an adatom, a finer k-mesh than the energies' moved an energy of adsorption by up to 0.006 eV (0.5%), a wider cell (where the site was the same) by 0.01 eV (1.0%), and more held layers by 0.03 eV (2.5%), where the percentages are of those energies' mean size.", "series": ["Thermal ALD on NbSi₂(10-12) with SiH2Cl2, in which the metal's precursor changes", "Thermal ALD on NbSi₂(10-12) from NbBr5, in which the co-reactant changes", "Thermal ALD from NbBr5 and SiH2Cl2, in which the film or its face changes"], "conditions": "NbBr5 at 10 Pa for 2 s, then SiH2Cl2 at 100 Pa for 10 s, each followed by 5 s in vacuum.", "method": {"slab": "The slab was cut from the crystal at rev-vdW-DF2's lattice (a = 4.810, c = 6.607 Å), and is 7.6 Å thick, with its lowest 52% of atoms held and Si outermost. In rev-vdW-DF2 it had the lowest surface energy, by only 1 to 3%, of 24 endings of 6 low-index faces that aren't polar, each in its smallest cell, at chemical potentials midway between those of the film's equilibria with its two neighbouring solids.", "dft": "Plane-wave PAW DFT in our DFT code. Each adsorbed fragment and each step was calculated alone on a slab about 11 to 14 Å wide. Learned potentials proposed poses and paths, and rev-vdW-DF2 gave the structures and the adsorbates' harmonic vibrations. r²SCAN+rVV10, optB88-vdW and RPBE are single points on those. optB88-vdW is close kin to rev-vdW-DF2, so their agreement shows little. RPBE has no dispersion, and can leave a molecule unbound on those structures, which acts as a false barrier to its landing, so its kinetics means little for bulky precursors.", "network": "The steps were listed by rule: the loss of each ligand, the scissions of small fragments, chosen transfers of H and of ligands, and the ways to volatile products. A step outside that list may be faster. A metal complex or silane that any of our cycles doses is taken only in the pose in which it lands, even where a step makes it on the face. Some have a form that is lower by 0.2 to about 2 eV, so such a step can be far too slow.", "rates": "Harmonic transition-state theory, on the adsorbates' own modes less a saddle's lowest, with those under 50 cm⁻¹ raised to that, and ideal gases with their full entropy. There's no tunnelling, and equivalent paths count once. Diffusion and a molecule's landing in its adsorbed state are assumed to have no barrier. An atom joins or leaves a solid, with no barrier, as a bare adatom. On a flat face a lone one usually lies well above the solid, so the last ligand may leave more easily at a real step or island. A metal atom can also do so with one of the face's O, as at a kink, and in a further run with one halogen. Either can give etching, which may or may not be real. Where DFT's layers of a compound film's own elements, or of Al or Zn, gather into islands, atoms also pass straight between those and the solids, which can speed etching as well as growth, though a step's values are a lone adatom's. Other atoms first have to leave theirs.", "simulation": "Our own mean-field rate equations, with 15 sites a nm² and nothing fitted to measurements, ran from the clean face for up to 100 cycles. Residues can go on building up for thousands, so even a growth that isn't marked as still changing may later fall, or stop. By-products never return, one with a metal, Si or B but no C or H leaves no faster than its vapour pressure in that functional allows (where it isn't also a reactant, and the calculated solids and 100 Pa of O2 can make it up; RPBE's is often many powers of ten above the others', and can give false etching), and the face keeps its structure. In a cycle, residues stay on top and block the face, and a solid that their chemical potentials favour is only noted. The precursor was also run by itself, on the steps that all its cycles on this face share, and once more with its metal's carbides, nitrides, oxides and phosphides free to grow and one atomic layer of the film within reach. Any carbon of its own can also become graphite, with no barrier, in a third such run, and in no other. In those three its own O, and its N except on a nitride, are crowded as its other fragments are. No other solid has a surface of its own, so the model can miss the growth of an oxide that ends a real window. The cycles ended sooner only where they repeated exactly, or were very slow to integrate. Any others are marked as still changing if their deposit varied by over 5% plus 0.005 atoms a nm² in the last 30, unless they swing. A swing's mean can depend on the time steps. The metal and each calculated compound of the film's two elements can grow, with no barrier to nucleation or to mixing, though a bare metal atom reaches a compound only through its pure solid, and one atomic layer of the earlier film can react in each cycle, or in the whole of a reactant's run by itself. Many windows rest on that depth. Si or B that nothing takes up stays adsorbed, so its dose limits itself by assumption. Bare foreign adatoms that are under 1e-20 a site name no solid, unless the face also holds islands of them, or bare carbon chains.", "crowding": "A fragment's binding weakens as in DFT's layers of it, or of one with the same two or more atoms other than H, and steeply beyond the densest, which a small cell can make too sharp for a large ligand. Any other, and NH3, is raised by the layer's spreading pressure times its van der Waals footprint, and if it's volatile by at most its binding. Any attraction in DFT's layers is left out, unless single atoms gather into islands. A gas with a calculated vapour pressure counts as volatile above 1e-4 Pa, a sharp switch that can itself start or stop the growth. Only this cycle's own layers lend their curves, so another cycle on this face may crowd the same fragment differently. A molecule that may lie on top of the layer takes almost no room, so one that evaporates slowly can pile up past a layer. A metal complex's saddle is raised as its reactants are, and any other by the mean of its two sides. There are no hydrogen bonds between unlike species, so NH3 and H2O are hindered too much. In 5678 of our rev-vdW-DF2 calculations of a fragment or a saddle in a layer of another, made after this rule was chosen, the mean rise was 0.52 eV, and 0.80 eV by this rule, whose mean error was 0.50 eV (77% of the rises' mean size). 40% of those layers were of O, CO, Cl or F, and 75% on pure metals. A full layer can jam, since a step's products need their whole size in it, which can give a false lack of growth. Growth can be very sensitive to those sizes: making one residue 7% smaller cut one cycle's a hundredfold, and giving fragments that differ only in H their own sizes, in place of one, moved some onsets by over 200 K, in several functionals alike. The model also assumes that H crowds only H, that bare metal atoms crowd only each other, that a co-reactant's own O, N, halogen, Si, B, Al or Zn species crowd only each other (but for O beside a halide or oxide precursor), and that all the rest crowd each other. In DFT's layers those groups do crowd each other. The assumption stands in for a real layer's defects and for reactions on top of it, so the groups' amounts can add up to more than a real face holds. One further run has a single group."}, "checks_against_measurements": ["This model missed our pass mark against published processes (70% of each outcome right, and temperatures within 50 K, better than guessing their median and 75% in order). So did an earlier version, whose cases guided its changes. It ran at its own doses, on flat faces, and is fitted to no case, but wasn't built blind to any. Growth counted, self-limited or not, at any temperature that the paper tried, unless one foreign solid stayed favoured. The figures are rev-vdW-DF2's. Its new cases are too few for a pass. Of 6 processes that grew the metal, it grew it in 3, but all of those are just old cases with one more dose. In 6 that grew an oxide or a nitride, it grew no metal, but nothing else either. For 7 precursors, its temperatures of decomposition were a mean 219 K from the published ones (42% of the absolute temperature; +162 K with its sign), or 120 K (23%; +40 K) if their carbon can become graphite, against 85 K for guessing their median. Many of the published ones are only upper bounds, and one is disputed. On the old cases, which are no test of the changes, it grew the metal in 19 of the 24 that did (RPBE in 4, and rev-vdW-DF2 in 2 if every adsorbate crowds every other), and wrongly in 3 of the 11 that didn't. It was off by 78 K (16%; +58 K) in 18 lowest reported temperatures of growth, against 47 K for guessing, and by 267 K (50%; +255 K) in 8 of decomposition, or 126 K (24%; +37 K) with graphite, against 86 K. Temperatures outside 50 to 650 °C count as those ends, and without graphite 9 of the 15 precursors didn't decompose below 650 °C. Most of the processes that grew the metal burn the ligands of Ru, Rh or Ir, and none confirms the model's growth from a chloride, or of a silicide or an aluminide.", "Against the tabulated enthalpies of 26 whole reactions of 12 precursors (halides, carbonyls and RuO₄), for each molecule of precursor, the mean absolute error was 1.57 eV (47% of the mean size) in rev-vdW-DF2, 1.59 (47%) in r²SCAN+rVV10, 1.94 (57%) in optB88-vdW and 1.76 (52%) in RPBE. Every one was too far uphill in every method, so the methods' spread doesn't show this error. VASP repeated three of them in all but RPBE, and was a further 0.05 to 0.36 eV uphill (2% to 13% of the error). In rev-vdW-DF2, 93 differences between them of over 0.3 eV (5.1 on average) were 15% off, and 95% had the right sign. So rev-vdW-DF2 missed our pass mark (0.5 eV and 15%). For 3 that burn two precursors' ligands, the mean absolute error was 5.53 eV (8.9% of the mean size) in rev-vdW-DF2, 4.46 (7.1%) in r²SCAN+rVV10, 5.67 (9.1%) in optB88-vdW and 4.88 (7.8%) in RPBE. So rev-vdW-DF2 missed our pass mark (the same).", "Against 15 barriers of small molecules on Ru, Rh, Ir and NiAl, derived from measurements (three are those of functionals that match molecular beams, one of them RPBE), the mean absolute error was 0.41 eV (46% of the mean size) in rev-vdW-DF2, 0.50 (55%) in r²SCAN+rVV10, 0.35 (39%) in optB88-vdW and 0.16 (18%) in RPBE. On average rev-vdW-DF2 put the 7 from the gas 0.56 eV (77%) too low, the 5 splittings on the surface 0.29 eV (31%) too low and the 3 recombinations 0.28 eV (22%) too high. In rev-vdW-DF2, 29 differences between them of over 0.2 eV (0.87 on average) were 58% off, and 86% had the right sign. So rev-vdW-DF2 missed our pass mark (0.2 eV and 25%, with differences under 50% off and 85% right in sign). RPBE met it. Trends between faces are barely tested. No measured case had a halogen, a precursor or a large ligand, or was on Mo or a silicide.", "Against 9 binding energies of H, O and small molecules on Ru, Rh and Ir, derived from measurements, the mean absolute error was 0.33 eV (29% of the mean size) in rev-vdW-DF2, 0.49 (43%) in r²SCAN+rVV10, 0.33 (29%) in optB88-vdW and 0.29 (25%) in RPBE. In rev-vdW-DF2, all of them were too strong. RPBE's error is mostly that of NH₃ and two alkanes, which it binds too weakly or not at all. In rev-vdW-DF2, 7 differences between them of over 0.2 eV (0.61 on average) were 25% off, and 100% had the right sign. So rev-vdW-DF2 missed our pass mark (0.2 eV and 25%, with differences under 50% off and 85% right in sign). Trends between faces are barely tested. No measured case had a halogen, a precursor or a large ligand, or was on Mo or a compound."], "this_network": {"fragments": 50, "steps": {"with a saddle": 59, "with no saddle on their lowest proposed path": 5, "with an estimated top": 4, "dropped, since a fragment of theirs falls apart by itself": 2}, "layers": 8}, "how_steps_are_given": "Each functional's list is the reaction energy and the barrier (electronic, in eV), and log10 of the rate constant per second at 200, 300 and 400 °C. All are for the bare face, and count from reactants that lie apart, so crowding changes them. A rate is the constant times each reactant's coverage, and a landing's is for one site at its dose's pressure. The bonds and the prefactor are rev-vdW-DF2's, and the prefactor goes with the electronic barrier at 300 °C. The lists of fastest steps rank only scissions, chosen transfers and desorption, and not additions or most other reverse steps, which may be faster.", "cycle": {"simulation": "rev-vdW-DF2's at 400 °C", "outcome": "etching; a dose converts or removes nearly all of the main solid within reach, so the amounts may depend on that assumed depth", "route": "A closed route for one unit of film, which doesn't run at any useful rate. It's pieced together from the commonest steps in any of that simulation's cycles, with a preference for taking up a co-reactant and for ordinary by-products.", "net": {"reaction": "NbBr5(g) + 13/4 SiH2Cl2(g) → NbSi2(s) + 5/4 SiBr4(g) + 13/2 HCl(g)", "electronic energy, and free energy at 200, 300 and 400 °C with each gas at 1 bar, in eV": {"rev-vdW-DF2": [3.05, 1.06, 0.68, 0.29], "r²SCAN+rVV10": [3.35, 1.36, 0.98, 0.59], "optB88-vdW": [3.87, 1.89, 1.5, 1.11], "RPBE": [3.17, 1.18, 0.8, 0.41]}, "agreement": "The functionals agree on the sign at 300 °C, where they differ by up to 0.82 eV, or 83% of its mean size.", "by_other_methods": {"about": "Enthalpy at 298 K, partly from measurement. The gases and the solid's free atoms are in each method, in Gaussians, with rev-vdW-DF2's vibrations. The atoms condense by their elements' measured enthalpies of sublimation (CRC Handbook, 2000), and a compound forms from its elements in rev-vdW-DF2. It has no spin–orbit coupling, whose lowering of a heavy atom would put deposition further downhill. No rate or simulation uses it. Against the tabulated enthalpies of 12 reductions of gaseous halides and oxides by H₂, the mean absolute error was 0.46 eV (20% of the mean size) in ωB97M-V, 0.55 (23%) in ωB97M(2) and 0.35 (15%) in CCSD(T). So ωB97M-V missed our pass mark (0.5 eV and 15%). On the 26 reactions by which the slabs' methods were checked, the mean absolute error was 0.72 eV (21% of the mean size) in ωB97M-V, 0.85 (25%) in ωB97M(2) and 0.32 (9.4%) in CCSD(T). On the 3 that burn ligands, the mean absolute error was 1.68 eV (2.7% of the mean size) in ωB97M-V, 1.68 (2.7%) in ωB97M(2) and 0.32 (2.1%) in CCSD(T) (on the 1 that gave a value). No scored case had Rh or Ir.", "enthalpy_at_25_°C_eV": {"CCSD(T)": 1.89, "ωB97M-V": 1.69, "ωB97M(2)": 2.17}}}, "doses": [{"dose": "NbBr5", "sum": "NbBr5(g) + 13/4 Si* → NbSi2(s) + 5/4 SiBr4(g)", "steps": [{"step": "NbBr5(g) → NbBr5*", "rev-vdW-DF2": [-2.9, 0.0, 3.6, 3.5, 3.5], "r²SCAN+rVV10": [-2.97, 0.0, 3.6, 3.5, 3.5], "optB88-vdW": [-2.74, 0.0, 3.6, 3.5, 3.5], "RPBE": [-1.08, 0.0, 3.6, 3.5, 3.5]}, {"step": "NbBr5* → NbBr4* + Br*, with no saddle by assumption", "note": "Many starts of NbBr5* fell apart as they relaxed on the learned potential PET-MAD, so the simulation lets it split and rejoin with no saddle, beside any path that has one. DFT didn't test that.", "reaction_energy_eV": {"rev-vdW-DF2": -0.97, "r²SCAN+rVV10": -1.09, "optB88-vdW": -0.92, "RPBE": -1.0}}, {"step": "NbBr4* → NbBr3* + Br*", "rev-vdW-DF2": [-0.6, 0.13, 11.1, 11.3, 11.5], "r²SCAN+rVV10": [-0.83, 0.11, 11.3, 11.5, 11.7], "optB88-vdW": [-0.65, 0.14, 11.1, 11.3, 11.5], "RPBE": [-0.64, 0.12, 11.3, 11.5, 11.6], "bonds_at_the_saddle": "Nb–Br 3.33 Å", "log10_prefactor": 12.5}, {"step": "NbBr3* → NbBr2* + Br*", "rev-vdW-DF2": [-0.19, 0.36, 9.0, 9.7, 10.2], "r²SCAN+rVV10": [-0.04, 0.56, 6.9, 7.9, 8.6], "optB88-vdW": [-0.11, 0.38, 8.8, 9.5, 10.0], "RPBE": [0.16, 0.31, 9.6, 10.1, 10.5], "bonds_at_the_saddle": "Nb–Br 3.38 Å", "log10_prefactor": 12.8}, {"step": "NbBr2* → NbBr* + Br*", "rev-vdW-DF2": [-0.02, 0.38, 9.0, 9.7, 10.2], "r²SCAN+rVV10": [-0.15, 0.32, 9.6, 10.2, 10.6], "optB88-vdW": [-0.01, 0.38, 9.0, 9.7, 10.2], "RPBE": [-0.54, 0.0, 13.0, 13.1, 13.1], "bonds_at_the_saddle": "Nb–Br 3.42 Å", "log10_prefactor": 13.0}, {"step": "NbBr* → Nb* + Br*", "rev-vdW-DF2": [0.74, 1.02, 1.5, 3.4, 4.7], "r²SCAN+rVV10": [0.55, 1.09, 0.8, 2.8, 4.3], "optB88-vdW": [0.78, 1.05, 1.2, 3.2, 4.5], "RPBE": [0.98, 1.2, -0.4, 1.8, 3.4], "bonds_at_the_saddle": "Nb–Br 3.50 Å", "log10_prefactor": 12.4}, {"step": "Br* + Si* → SiBr*", "times": "5/4", "note": "Its lowest proposed path had no saddle. Any further barrier is the height of a pose on that path over the lowest one.", "rev-vdW-DF2": [0.17, 0.69, 5.5, 6.8, 7.7], "r²SCAN+rVV10": [0.18, 0.9, 3.3, 5.0, 6.1], "optB88-vdW": [0.22, 0.77, 4.7, 6.1, 7.1], "RPBE": [0.07, 0.81, 4.3, 5.8, 6.8], "log10_prefactor": 12.9}, {"step": "SiBr* + Br* → SiBr2*", "times": "5/4", "rev-vdW-DF2": [0.99, 1.05, 1.6, 3.5, 4.9], "r²SCAN+rVV10": [1.1, 1.19, 0.0, 2.3, 3.8], "optB88-vdW": [0.92, 0.99, 2.2, 4.1, 5.3], "RPBE": [0.93, 1.06, 1.5, 3.4, 4.8], "bonds_at_the_saddle": "Si–Br 2.57 Å", "log10_prefactor": 12.7}, {"step": "SiBr2* + Br* → SiBr3*", "times": "5/4", "note": "Its lowest proposed path had no saddle. Any further barrier is the height of a pose on that path over the lowest one.", "rev-vdW-DF2": [0.42, 0.51, 7.6, 8.6, 9.3], "r²SCAN+rVV10": [0.54, 0.65, 6.1, 7.4, 8.3], "optB88-vdW": [0.35, 0.47, 8.0, 9.0, 9.7], "RPBE": [0.36, 0.49, 7.8, 8.8, 9.5], "log10_prefactor": 13.1}, {"step": "SiBr3* + Br* → SiBr4*", "times": "5/4", "rev-vdW-DF2": [1.55, 1.82, -6.9, -3.5, -1.2], "r²SCAN+rVV10": [1.49, 1.86, -7.4, -3.9, -1.5], "optB88-vdW": [1.41, 1.73, -5.9, -2.7, -0.5], "RPBE": [0.97, 1.52, -3.7, -0.9, 1.1], "bonds_at_the_saddle": "Si–Br 2.38 Å", "log10_prefactor": 12.5}, {"step": "SiBr4* → SiBr4(g)", "times": "5/4", "rev-vdW-DF2": [0.51, 0.51, 11.8, 12.6, 13.0], "r²SCAN+rVV10": [0.51, 0.51, 11.8, 12.5, 13.0], "optB88-vdW": [0.63, 0.63, 10.5, 11.5, 12.1], "RPBE": [-0.27, 0.0, 13.0, 13.1, 13.1], "log10_prefactor": 17.0}, {"step": "Nb* → Nb(s)", "reaction_energy_eV": {"rev-vdW-DF2": -0.3, "r²SCAN+rVV10": 0.05, "optB88-vdW": -0.34, "RPBE": -0.16}}, {"step": "1/2 Nb(s) + Si* → 1/2 NbSi2(s)", "times": "2", "reaction_energy_eV": {"rev-vdW-DF2": -0.68, "r²SCAN+rVV10": -0.78, "optB88-vdW": -0.56, "RPBE": -0.66}}]}, {"dose": "SiH2Cl2", "sum": "13/4 SiH2Cl2(g) → 13/2 HCl(g) + 13/4 Si*", "steps": [{"step": "SiH2Cl2(g) → SiH2Cl2*", "times": "13/4", "rev-vdW-DF2": [-0.94, 0.0, 4.9, 4.9, 4.8], "r²SCAN+rVV10": [-0.94, 0.0, 4.9, 4.9, 4.8], "optB88-vdW": [-0.79, 0.0, 4.9, 4.9, 4.8], "RPBE": [-0.02, 0.0, 1.1, 1.1, 1.2]}, {"step": "SiH2Cl2* → SiHCl2* + H*", "times": "13/4", "rev-vdW-DF2": [-0.41, 0.02, 13.0, 13.1, 13.1], "r²SCAN+rVV10": [-0.52, 0.03, 13.0, 13.1, 13.1], "optB88-vdW": [-0.5, 0.04, 13.0, 13.1, 13.1], "RPBE": [-0.42, 0.03, 13.0, 13.1, 13.1], "bonds_at_the_saddle": "Si–H 1.95 Å", "log10_prefactor": 13.3}, {"step": "SiHCl2* → SiHCl* + Cl*", "times": "13/4", "rev-vdW-DF2": [-0.68, 0.09, 11.5, 11.6, 11.7], "r²SCAN+rVV10": [-0.69, 0.17, 10.6, 10.9, 11.1], "optB88-vdW": [-0.52, 0.22, 10.1, 10.5, 10.8], "RPBE": [-0.63, 0.23, 10.0, 10.4, 10.7], "bonds_at_the_saddle": "Si–Cl 2.40 Å", "log10_prefactor": 12.4}, {"step": "SiHCl* → SiCl* + H*", "times": "13/4", "rev-vdW-DF2": [-0.41, 0.05, 12.8, 12.9, 12.9], "r²SCAN+rVV10": [-0.5, 0.04, 12.9, 13.0, 13.0], "optB88-vdW": [-0.42, 0.06, 12.8, 12.8, 12.9], "RPBE": [-0.32, 0.14, 11.9, 12.1, 12.3], "bonds_at_the_saddle": "Si–H 1.94 Å", "log10_prefactor": 13.3}, {"step": "SiCl* → Cl* + Si*", "times": "13/4", "rev-vdW-DF2": [-0.1, 0.69, 5.3, 6.6, 7.5], "r²SCAN+rVV10": [-0.1, 0.89, 3.1, 4.8, 5.9], "optB88-vdW": [-0.16, 0.71, 5.1, 6.4, 7.3], "RPBE": [0.0, 0.83, 3.8, 5.3, 6.4], "bonds_at_the_saddle": "Si–Cl 2.62 Å", "log10_prefactor": 12.6}, {"step": "Cl* + H* → HCl*", "times": "13/2", "rev-vdW-DF2": [1.67, 1.72, -4.6, -1.4, 0.9], "r²SCAN+rVV10": [1.86, 1.88, -6.3, -2.8, -0.3], "optB88-vdW": [1.62, 1.7, -4.4, -1.2, 1.0], "RPBE": [1.36, 1.48, -2.0, 0.8, 2.7], "bonds_at_the_saddle": "Cl–H 1.36 Å", "log10_prefactor": 13.7}, {"step": "HCl* → HCl(g)", "times": "13/2", "rev-vdW-DF2": [0.23, 0.23, 11.8, 12.1, 12.3], "r²SCAN+rVV10": [0.23, 0.23, 11.9, 12.1, 12.3], "optB88-vdW": [0.27, 0.27, 11.4, 11.8, 12.0], "RPBE": [-0.02, 0.0, 13.0, 13.1, 13.1], "log10_prefactor": 14.1}]}]}, "competing_reactions": {"fastest_steps_of_each_reactant_and_ligand": {"NbBr5*": [{"step": "NbBr5* → NbBr4* + Br*, with no saddle by assumption", "values": "as above"}, {"step": "NbBr5* → NbBr4* + Br*", "rev-vdW-DF2": [-0.97, 0.13, 11.3, 11.5, 11.7], "r²SCAN+rVV10": [-1.09, 0.11, 11.5, 11.7, 11.9], "optB88-vdW": [-0.92, 0.13, 11.3, 11.6, 11.7], "RPBE": [-1.0, 0.12, 11.5, 11.7, 11.8], "bonds_at_the_saddle": "Nb–Br 3.16 Å", "log10_prefactor": 12.7}, {"step": "NbBr5* + Si* → NbBr4* + SiBr*", "note": "In DFT further bonds parted beyond its top.", "rev-vdW-DF2": [-0.81, 0.44, 8.2, 9.0, 9.6], "r²SCAN+rVV10": [-0.91, 0.48, 7.8, 8.7, 9.3], "optB88-vdW": [-0.7, 0.51, 7.4, 8.3, 9.0], "RPBE": [-0.93, 0.52, 7.4, 8.3, 9.0], "bonds_at_the_saddle": "Nb–Br 3.48 Å, Br–Si 3.39 Å", "log10_prefactor": 12.9}, {"step": "NbBr5* → NbBr5(g)", "rev-vdW-DF2": [2.9, 2.9, -11.9, -6.7, -3.1], "r²SCAN+rVV10": [2.97, 2.97, -12.7, -7.4, -3.7], "optB88-vdW": [2.74, 2.74, -10.2, -5.3, -1.9], "RPBE": [1.08, 1.08, 7.4, 9.2, 10.5], "log10_prefactor": 18.7}], "SiH2Cl2*": [{"step": "SiH2Cl2* → SiHCl2* + H*", "values": "as above"}, {"step": "SiH2Cl2* → SiH2Cl* + Cl*", "rev-vdW-DF2": [-0.71, 10.3, 10.7, 10.9], "r²SCAN+rVV10": [-0.79, 0.19, 10.5, 10.8, 11.1], "optB88-vdW": [-0.64, 0.26, 9.8, 10.3, 10.6], "RPBE": [-0.6, 10.3, 10.7, 11.0], "bonds_at_the_saddle": "Cl–Si 2.58 Å", "log10_prefactor": 12.5}, {"step": "SiH2Cl2* → SiH2Cl2(g)", "rev-vdW-DF2": [0.94, 0.94, 7.1, 8.7, 9.9], "r²SCAN+rVV10": [0.94, 0.94, 7.1, 8.8, 9.9], "optB88-vdW": [0.79, 0.79, 8.7, 10.1, 11.0], "RPBE": [0.02, 0.02, 13.0, 13.1, 13.1], "log10_prefactor": 17.0}]}, "the_precursor_alone": {"about": "One dose and purge of the precursor on the clean face at 400 °C, in rev-vdW-DF2's simulation.", "gases_given_off_less_taken_up_per_nm2": {"NbBr4(g)": 230, "NbBr5(g)": -230, "Br2(g)": 87, "SiBr2(g)": 6.0, "SiBr4(g)": 4.0, "Br(g)": 0.072}, "left_on_each_nm2": {"Br*": 6.5}, "doubt": "For its gases to leave at 400 °C, the model's crowding has to weaken their binding: Br2's by at least 1.8 eV. On a real face they may stay, or react in another way.", "one_of_its_routes": "NbBr5(g) → NbBr4(g) + 1/2 Br2(g)", "steps": [{"step": "NbBr5(g) → NbBr5*", "values": "as above"}, {"step": "NbBr5* → NbBr4* + Br*, with no saddle by assumption", "values": "as above"}, {"step": "NbBr4* → NbBr4(g)", "rev-vdW-DF2": [3.36, 3.36, -16.3, -10.3, -6.1], "r²SCAN+rVV10": [3.32, 3.32, -15.8, -9.9, -5.7], "optB88-vdW": [3.16, 3.16, -14.2, -8.5, -4.6], "RPBE": [1.64, 1.64, 2.0, 4.8, 6.8], "log10_prefactor": 19.3}, {"step": "2 Br* → Br2(g)", "times": "1/2", "note": "No minimum was found for Br2*, whose pieces stand for it.", "rev-vdW-DF2": [4.04, 4.04, -26.6, -19.3, -14.2], "r²SCAN+rVV10": [4.4, 4.4, -30.5, -22.5, -16.9], "optB88-vdW": [4.01, 4.01, -26.3, -19.0, -13.9], "RPBE": [3.23, 3.23, -18.0, -12.2, -8.1], "log10_prefactor": 16.2}]}, "by_thermodynamics": {"about": "Each reactant's most favourable overall reaction by itself or with the film, whatever its rate, among the calculated solids and this network's gases, by rev-vdW-DF2's free energy at 300 °C.", "NbBr5": {"reaction": "1.321 NbSi2(s) + NbBr5(g) → 0.4643 Nb5Si3(s) + 5/4 SiBr4(g)", "electronic energy, and free energy at 200, 300 and 400 °C with each gas at 1 bar, in eV": {"rev-vdW-DF2": [-0.17, -0.28, -0.3, -0.32], "r²SCAN+rVV10": [-0.36, -0.48, -0.5, -0.52], "optB88-vdW": [-0.18, -0.3, -0.32, -0.34], "RPBE": [-0.28, -0.39, -0.41, -0.43]}, "agreement": "The functionals agree on the sign at 300 °C, where they differ by up to 0.20 eV, or 52% of its mean size."}, "SiH2Cl2": {"reaction": "SiH2Cl2(g) → 1/2 Si(s) + 1/2 SiCl4(g) + H2(g)", "electronic energy, and free energy at 200, 300 and 400 °C with each gas at 1 bar, in eV": {"rev-vdW-DF2": [-0.11, -0.29, -0.31, -0.35], "r²SCAN+rVV10": [-0.09, -0.27, -0.3, -0.33], "optB88-vdW": [-0.08, -0.26, -0.29, -0.32], "RPBE": [0.05, -0.13, -0.16, -0.19]}, "agreement": "The functionals agree on the sign at 300 °C, where they differ by up to 0.15 eV, or 57% of its mean size."}}, "decomposition_in_the_gas": {"method": "Single points in Gaussian bases in our DFT code, on PBE0-D3(BJ) structures, for the single steps that a search with the learned potential OrbMol-v2 found likeliest. Saddles have transition-state theory's rates, and bonds that break without one a ceiling, from rejoining at every collision. The rates are for 10 Pa of the vapour in 100 Pa of N2, and are forward ones alone, so less is lost where the products rejoin. Surfaces, chains and routes of several steps aren't counted, and can be far faster. Against 5 measured rates of silanes' and aluminium alkyls' eliminations at high pressure, the rates were off by a mean factor of 18.1 in ωB97M-V, 19.8 in PBE0-D3(BJ) and 86.0 in r²SCAN-D4. As free-energy barriers, in ωB97M-V, 8 differences between them of over 0.2 eV (0.68 on average) were 29% off, and 100% had the right sign. So ωB97M-V missed our pass mark (tenfold, with differences under 50% off and 85% right in sign). No transition metal's rate was checked, nor the slowing at low pressure. These rates aren't in the simulation.", "NbBr5": {"fastest_at_400_°C": "NbBr5 → NbBr4 + Br", "doubts": ["Some of these results are doubtful; see the notes after them."], "log10 of a ceiling on the calculated channels' forward rate per second at 200, 300 and 400 °C": {"ωB97M-V": [-3.3, -0.5, 1.4], "PBE0-D3(BJ)": [-6.2, -2.6, -0.3], "r²SCAN-D4": [-8.3, -4.1, -1.5], "ωB97M(2)": [-6.5, -2.8, -0.4], "CCSD(T)": [-5.9, -2.4, -0.1]}, "notes_on_the_results": {"doubts": ["ωB97M-V's energy of NbBr5 → NbBr4 + Br is 27 kJ/mol below CCSD(T)'s 224 (both electronic), so the main value is unsure."]}}, "SiH2Cl2": {"fastest_at_400_°C": "SiH2Cl2 → SiHCl + HCl", "log10 of the calculated channels' forward rate per second at 200, 300 and 400 °C": {"ωB97M-V": [-18.9, -13.3, -9.4], "PBE0-D3(BJ)": [-17.4, -12.1, -8.4], "r²SCAN-D4": [-18.2, -12.7, -8.9], "ωB97M(2)": [-19.7, -14.0, -10.0], "CCSD(T)": [-19.3, -13.6, -9.7]}}}}, "simulated_growth": {"about": "Simulated every 25 °C. Growth is the metal's atoms a nm² in the last cycle, and counts from 0.15. It's unlimited, as in chemical vapour deposition, if it's over 30 or if a dose of the precursor by itself still deposits over a quarter as much after 200 to 1,900 s of it, on the shared steps, which lack any traps or routes that this cycle's add. That deposit may then still be changing, by tenfold or more. What one reactant deposits otherwise is named at about that share, and etching is a net loss of the metal. Such rates assume an endless supply of gas. Self-limited growth needn't be saturated, since the cycle may clear the residues that stop a reactant by itself. A window is where growth is self-limited, the metal's share of the deposit is within 9 at.% of the film's, the precursor doesn't go on depositing with its residues, and no foreign solid is named. One is named only if it's favoured at the end of every dose (in unlimited growth, of the precursor's), among the elements and the incomplete set of compounds, nearly all binary, that were calculated. The face also has to hold over one atom a nm² of each of its foreign elements, even if only in whole ligands, so a solid may be favoured within a window too. Of several, the one that gains most for each of its atoms is named, though another may be more stable. All four functionals put every checked deposition from a halide, a carbonyl or RuO4 too far uphill, by about half of its enthalpy's mean size, so a lack of growth, or etching, may be false even where they agree.", "doubt": "NbBr4 leaves as fast as its vapour pressure in the model allows at 50 °C in rev-vdW-DF2; 50 °C in r²SCAN+rVV10; 100 °C in optB88-vdW. That rate is an upper bound, and the pressure can be several powers of ten off, so any etching, onset or end of growth there is unsure. In rev-vdW-DF2 at 175 to 400 °C a dose converts or removes nearly all of the main solid in the one layer within reach, so with a deeper reach it might go on. Near or below the simulated amounts of Br* and Cl*, DFT's layers rebuild the face or react, so their saturation is unsure, and a real face may go on reacting.", "rev-vdW-DF2": {"outcomes": {"50 °C": "no growth of NbSi2", "75 to 125 °C": "no growth of NbSi2, with solid Nb3Br8 favoured", "150 °C": "no growth of NbSi2", "175 to 650 °C": "etching; a dose converts or removes nearly all of the main solid within reach, so the amounts may depend on that assumed depth"}, "°C": [100, 150, 200, 250, 300, 350, 400], "Nb in a cycle": [0, -0.052, -1.6, -4.4, -5.0, -5.0, -5.0], "Si in a cycle": [0, -0.1, -3.3, -8.8, -10, -10, -10], "Nb from the precursor alone": [0, "etches all within reach", "etches all within reach", "etches all within reach", "etches all within reach", "etches all within reach", "etches all within reach"], "still_changing_in_the_last_cycle": "75 °C", "at_150_°C_where_the_cycles_give_no_growth": {"left_on_each_nm2": {"Br*": 6.5, "Cl*": 6.5, "H*": 2.0, "SiBr*": 0.052}}}, "r²SCAN+rVV10": {"outcomes": {"50 to 150 °C": "no growth of NbSi2, with solid Nb3Br8 favoured", "175 °C": "etching", "200 to 650 °C": "etching; a dose converts or removes nearly all of the main solid within reach, so the amounts may depend on that assumed depth"}, "°C": [100, 150, 200, 250, 300, 350, 400], "Nb in a cycle": [0, 0, -0.65, -3.2, -5.0, -5.0, -5.0], "Si in a cycle": [0, 0, -1.3, -6.4, -10, -10, -10], "Nb from the precursor alone": [0, -0.063, "etches all within reach", "etches all within reach", "etches all within reach", "etches all within reach", "etches all within reach"], "at_150_°C_where_the_cycles_give_no_growth": {"left_on_each_nm2": {"Br*": 7.3, "Cl*": 6.6, "H*": 3.3}}}, "optB88-vdW": {"outcomes": {"50 to 75 °C": "no growth of NbSi2", "100 °C": "no growth of NbSi2, with solid Nb3Cl8 favoured", "125 °C": "no growth of NbSi2, with solid Nb3Br8 favoured", "150 °C": "etching, with solid Nb3Cl7 favoured", "175 to 650 °C": "etching; a dose converts or removes nearly all of the main solid within reach, so the amounts may depend on that assumed depth"}, "°C": [100, 150, 200, 250, 300, 350, 400], "Nb in a cycle": [0, -0.16, -2.6, -4.5, -5.0, -5.0, -5.0], "Si in a cycle": [0, -0.32, -5.3, -8.9, -10, -10, -10], "Nb from the precursor alone": [0, "etches all within reach", "etches all within reach", "etches all within reach", "etches all within reach", "etches all within reach", "etches all within reach"], "at_125_°C_where_the_cycles_give_no_growth": {"left_on_each_nm2": {"Br*": 7.4, "Cl*": 6.6, "H*": 2.0}}}, "RPBE": {"outcomes": {"50 to 100 °C": "no growth of NbSi2", "125 to 150 °C": "etching", "175 to 650 °C": "etching; a dose converts or removes nearly all of the main solid within reach, so the amounts may depend on that assumed depth"}, "°C": [100, 150, 200, 250, 300, 350, 400], "Nb in a cycle": [-0.08, -1.1, -4.1, -5.0, -5.0, -5.0, -5.0], "Si in a cycle": [-0.16, -2.2, -8.1, -10, -10, -10, -10], "Nb from the precursor alone": ["etches all within reach", "etches all within reach", "etches all within reach", "etches all within reach", "etches all within reach", "etches all within reach", "etches all within reach"], "still_changing_in_the_last_cycle": "50 °C", "at_100_°C_where_the_cycles_give_no_growth": {"left_on_each_nm2": {"Cl*": 5.5, "Br*": 5.3, "H*": 2.0}}}, "rev-vdW-DF2, if every adsorbate crowds every other": {"50 °C": "no growth of NbSi2", "75 to 175 °C": "no growth of NbSi2, with solid Nb3Br8 favoured", "200 °C": "etching", "225 °C": "etching, with solid Nb3Cl8 favoured", "250 °C": "etching", "275 to 650 °C": "etching; a dose converts or removes nearly all of the main solid within reach, so the amounts may depend on that assumed depth"}, "rev-vdW-DF2, if a metal atom can join or leave the film with one halogen, as at a kink": {"50 to 75 °C": "no growth of NbSi2", "100 to 125 °C": "etching", "150 to 650 °C": "etching; a dose converts or removes nearly all of the main solid within reach, so the amounts may depend on that assumed depth"}}, "one_simulated_cycle": {"about": "Cycle 3 of rev-vdW-DF2's simulation at 400 °C, on each nm². Only the largest amounts are given.", "doses": [{"dose": "NbBr5", "gases_given_off_less_taken_up": {"NbBr4(g)": 230, "NbBr5(g)": -220, "Br2(g)": 88, "SiBr2(g)": 9.8, "SiBr4(g)": 0.95, "Br(g)": 0.072, "SiCl2(g)": 0.04}, "left_after_its_purge": {"Br*": 6.5, "Cl*": 4.0}, "change_in_solids": {"NbSi2(s)": -5.0}}, {"dose": "SiH2Cl2", "gases_given_off_less_taken_up": {"SiH2Cl2(g)": -39000, "SiCl2(g)": 38000, "H2(g)": 36000, "SiH3Cl(g)": 1300, "HCl(g)": 1100, "SiHCl3(g)": 260, "HBr(g)": 5.3}, "left_after_its_purge": {"Cl*": 3.9, "Br*": 0.58, "Si*": 0.49, "SiCl*": 0.32}, "change_in_solids": {}}]}, "simulated_window_up_to_400_°C": {"rev-vdW-DF2": "none", "r²SCAN+rVV10": "none", "optB88-vdW": "none", "RPBE": "none", "agreement": "No functional has one.", "rev-vdW-DF2, if every adsorbate crowds every other": "none", "rev-vdW-DF2, if a metal atom can join or leave the film with one halogen, as at a kink": "none"}}